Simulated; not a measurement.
{"formula": "Sr3BN3", "space_group": "P4/mmm", "property": "point defect", "of": {"defect": "Sr vacancy", "site": ["Sr", "2h", 0.5, 0.5, 0.2858]}, "method": {"name": "HSE06 supercell at one k-point, with the atoms held where r²SCAN left them after a search in PBEsol, and corrected for its size", "program": "VASP 6.6.1, with our DFT code for the band gap and the permittivities, and pydefect 0.10.1 for the correction"}, "notes": ["At a charge of 0 or above, the vacancy's holes can bond the anions around it in many ways. So further starting structures brought those anions together, or moved one towards the empty site. The most promising new structures, if any, were also relaxed in r²SCAN, and count where it finds them clearly lower. A still lower one isn't ruled out.", "A shallow level's depth isn't the hybrid's own, since the model takes its mass and permittivity from the study in r²SCAN."], "caution": "Some of these results are doubtful; see the notes after them.", "values": {"host_band_gap_eV": 1.33, "stable_charges": [0, -1, -2], "transition_levels": [{"charges": "0/-1", "above_valence_band_eV": 0.03, "below_conduction_band_eV": 1.3, "kind": "shallow acceptor"}, {"charges": "-1/-2", "above_valence_band_eV": 0.12, "below_conduction_band_eV": 1.21, "kind": "shallow acceptor"}]}, "structure": {"cell": {"a": 3.825, "c": 8.395}, "sites": [["Sr", "1a", 0, 0, 0], ["Sr", "2h", 0.5, 0.5, 0.2858], ["B", "1b", 0, 0, 0.5], ["N", "1c", 0.5, 0.5, 0], ["N", "2g", 0, 0, 0.3392]], "relaxed_in": "r²SCAN", "starting_structure": "a calculated one from the Open Quantum Materials Database"}, "ground_state": {"method": "r²SCAN", "program": "our DFT code", "energy_above_hull_meV_per_atom": 0, "magnetic_order": "none"}, "notes_on_the_results": {"notes": ["Charges from +2 to −2 were calculated, in a supercell of 56 atoms whose images lie 10.8 Å apart. There, at one mean-value k-point, away from Γ, VASP relaxed 20 defect structures with PBEsol, and then, with r²SCAN, the best at each charge that the defect held. A relaxation stops, often at its first step in the second functional, once it is predicted to gain under 4 meV more in the first or 8 meV in the second, and that gain is counted. One that runs out of steps may have up to 50 meV left. The size correction (after Kumagai and Oba) uses a static permittivity of 17 to 21 by axis. Of two sites it is on the one that is lowest at a charge of −2, by 1.45 eV in PBEsol. Its other charges were started only there, and on another site its levels may differ.", "VASP then ran HSE06 on two of the defect's structures and on the perfect cell, with the atoms held. Those are the states that were stable in r²SCAN or might become so, and the hybrid hasn't tested any other charge. The valence-band top is the perfect cell's highest level, moved by r²SCAN's step from its k-point to the true top, and the gap of 1.3 eV is HSE06's by our DFT code.", "As the Fermi level rises through the gap, the defect's charge goes from 0 to −1, then −2. (0/−1) is shallow: no deeper state of its hole was found, and a hydrogen-like model with a calculated band mass of 0.82 free-electron masses binds it by roughly 0.03 eV. (−1/−2) is shallow: no deeper state of its hole was found, and a hydrogen-like model with a calculated band mass of 0.82 free-electron masses binds it by roughly 0.12 eV. No positive state was found to be stable in the gap.", "Counting from the valence-band top, the study from r²SCAN's energies, in the same gap, has (0/−1) shallow, about 0.03 eV from the valence-band top by a hydrogen-like model; (−1/−2) shallow, about 0.12 eV from the valence-band top by a hydrogen-like model.", "At a charge of −2, its 5 nearest N (at first 2.40 to 2.74 Å away) move by 0.2 to 0.4 Å outwards.", "In HSE06 some of the charge is in a band at a charge of −1, so that state is left out.", "These further numbers aren't settled. A state at a charge of −1 isn't counted, since some of the charge is in a band. If it is counted, then by HSE06's own states, at −1 and −2, (−1/−2) lies 0.17 eV above the valence-band top. The energy of so spread a hole depends on the cell. At its one k-point, the perfect crystal's highest filled level lies 0.17 eV below the valence-band top, and the hole gains up to 0.13 eV by exchange with itself.", "The remaining notes are on the crystal's structure and ground state.", "At its size, the gap in r²SCAN is typically 20 to 40% too narrow, by our tests, and can be under half the real one."], "on_the_method": {"known_error": "This sort of defect wasn't checked systematically, but donors' levels deeper than 0.1 eV were 0.3 eV from measured ones on average, and anion vacancies' 0.5 eV."}}, "run_times": {"this_property": ["Our DFT code, r²SCAN single point (7 atoms, 72 k-points): 6 s on 4 vCPUs (Intel Xeon).", "Our DFT code, HSE06 single point (7 atoms, 128 k-points): 18 s on 16 vCPUs (Intel Xeon).", "Our DFT code, r²SCAN single point with band energies (7 atoms, 144 k-points, bands at 4 k-points): 8 s on 4 vCPUs (Intel Xeon).", "Our DFT code, r²SCAN DFPT Γ-point phonons, permittivity and Born charges with their ground state (7 atoms, 192 k-points, 605-point k-mesh for the density and further k-points of its own for the field's response): 23 s on 16 vCPUs (AMD EPYC).", "pydefect, finite-size charge corrections, 21 runs: 1 to 4 s each on 4 vCPUs, summing to 50 s.", "Its runs, timed or not, include those on the perfect crystal, and the semilocal search for the defect's structures."]}}